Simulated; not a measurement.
{"formula": "Th3PuO8", "space_group": "R-3m", "property": "relaxed structure and formation energy", "method": {"name": "r²SCAN+U (U = 1 eV on Pu)", "program": "dft", "known_error": "On 18 oxides and halides of Np and Pu in our tests, each left out of the fit of its elements' energies, it missed measured formation enthalpies by 0.04 eV per atom on average, but, partly against estimated enthalpies, it put some halides 0.05 to 0.27 too low."}, "notes": ["A learned potential took the relaxation's first steps, and DFT finished it. No distortion of lower symmetry was looked for, except any that an order of spins or orbitals brings, so the crystal may be unstable against one.", "The values with spin–orbit coupling rest on a further run, with no atom moved and the spins started along c. All the others leave it out.", "The hull is built from a list of measured and predicted phases of these elements, in the same method. Most of those were relaxed by a learned potential and then loosely by DFT, which in a few left the potential's cell as it was.", "The energies of the metals with a U, and of O₂, F₂ and Cl₂, each have a shift that is fitted to measured formation enthalpies.", "The density takes Pu's mass number as 244.", "A label such as Th1 counts that element's sites, in the structure's order.", "The formation energy is relative to fcc Th, Pu's fitted energy and O₂'s fitted energy.", "The moments on plutonium are the spins alone, without the orbital moment, which opposes the spin and is usually as large or larger. The real moments on plutonium, and their order, may be quite different, or they may vanish.", "Thorium and plutonium have no stable isotopes, so this crystal is radioactive.", "The formation energy isn't corrected for spin–orbit coupling.", "In our tests on NpO₂ and PuO₂, the gap in r²SCAN+U was 0.9 to 1.4 eV too narrow (against the measured gaps in McCleskey et al., J. Appl. Phys. 113, 013515, 2013).", "r²SCAN+U can choose the wrong magnetic order, or give one to a crystal that really has none."], "caution": "Some of these results are doubtful; see the notes after them.", "values": {"formation_energy_eV_per_atom": -4.115, "energy_above_hull_meV_per_atom": 8, "band_gap_eV": 1.9, "gap_is_direct": false, "least_direct_gap_eV": 2.18, "density_g_per_cm3": 10.34, "volume_Å3_per_atom": 14.29, "magnetic_order": "ferromagnetic", "kind_of_order_is_decided_in_this_method": false, "net_moment_μB_per_formula_unit": 4.0, "band_gap_with_spin_orbit_eV": 1.88, "dimensions_of_bonding": 3, "is_polar": false, "nearest_neighbours_Å": {"Pu–O": 2.35, "Th–O": 2.41}, "neighbours": {"Th1 and Th2": "8 O at 2.41 to 2.44 Å [ThO₈ cube]", "Pu": "8 O (2 at 2.35 and 6 at 2.38 Å) [PuO₈ cube]", "O1 and O3": "4 Th at 2.41 to 2.44 Å", "O2": "3 Pu at 2.38 Å and 1 Th at 2.43 Å", "O4": "1 Pu at 2.35 Å and 3 Th at 2.41 Å"}, "shortest_distances_of_other_pairs_Å": {"Th–Pu": 3.89, "Th–Th": 3.93, "Pu–Pu": 3.93}, "lowest_mixture_of_other_formulas": [{"formula": "ThO2", "space_group": "Fm-3m", "share_of_atoms": 0.75, "formation_energy_eV_per_atom": -4.293, "structure_is_from": "the Materials Project"}, {"formula": "PuO2", "space_group": "Fm-3m", "share_of_atoms": 0.25, "formation_energy_eV_per_atom": -3.613, "structure_is_from": "the Materials Project"}], "energy_above_that_mixture_meV_per_atom": 8}, "structure": {"cell": {"a": 3.927, "c": 38.517}, "sites": [["Th", "3a", 0, 0, 0], ["Th", "6c", 0, 0, 0.2486], ["Pu", "3b", 0, 0, 0.5], ["O", "6c", 0, 0, 0.0634], ["O", "6c", 0, 0, 0.1856], ["O", "6c", 0, 0, 0.3121], ["O", "6c", 0, 0, 0.4391]], "relaxed_in": "r²SCAN+U (U = 1 eV on Pu)", "before_relaxation": {"source": "a guess, made by putting other elements into another crystal's structure, and relaxing or resizing it with learned potentials", "space_group": "R-3m", "cell": {"a": 3.937, "c": 38.507}, "sites": [["Th", "3a", 0, 0, 0], ["Th", "6c", 0, 0, 0.2484], ["Pu", "3b", 0, 0, 0.5], ["O", "6c", 0, 0, 0.0637], ["O", "6c", 0, 0, 0.1859], ["O", "6c", 0, 0, 0.3121], ["O", "6c", 0, 0, 0.4395]]}}, "notes_on_the_results": {"notes": ["Through its 8 O, Th1 shares edges with 12 Th. Through its 8 O, Th2 shares edges with 9 Th and 3 Pu. Through its 8 O, Pu shares edges with 6 Th and 6 Pu.", "Another structure of this formula, one built by analogy in space group Cmmm, lies 4 meV per atom above the crystal, which counts as a tie, and has nearly the same volume.", "The relaxed crystal is itself among the listed phases, one built by analogy with a form of CeTh₃O₈.", "The magnetic order is undecided, since the lowest states are too close to rank with confidence.", "Occupations of the f shells' natural orbitals, out of 1 for each spin, with U = 1 eV on Pu: Pu, majority 0.99 × 4, 0.20, 0.10 × 2 and minority 0.15, 0.06 × 2, 0.05, 0.04 × 2, 0.03. These 5f orbitals are found without spin–orbit coupling, which would mix them, so the real states are combinations of them.", "The electrons with a U may settle in several states, and this is the lowest that a search found in this cell.", "The band gap is indirect, from Γ to a point near k = (0.33, 0.33, 1.5). Both edges of the gap belong to the majority spin. The least direct gap within one spin lies at a point near k = (0.29, 0.1, 0.33). Here k is in the reciprocal axes of the conventional cell."]}, "run_times": {"relaxation_and_ground_state": ["The learned potential PET-OMat, first guess at the structure, which DFT may not use (12 atoms): 9 s on 4 vCPUs (AMD EPYC).", "r²SCAN+U single point, 15 runs (spin-polarised): from 19 s (12 atoms, 64 k-points, light settings) to 7.5 min (12 atoms, 64 k-points) on 4 vCPUs (Intel Xeon), summing to 28 min.", "r²SCAN+U single point, 5 runs (spin-polarised): from 17 s (24 atoms, 32 k-points, light settings) to 1.9 min (48 atoms, 64 k-points, light settings) on 16 vCPUs (Intel Xeon), summing to 4.2 min.", "r²SCAN+U search for the lowest filling of the orbitals, 2 runs (12 atoms, 16 k-points, spin-polarised, light settings): 12 to 23 s each on 4 vCPUs (Intel Xeon).", "r²SCAN+U relaxation (12 atoms, 64 k-points, spin-polarised, 6 steps): 2.5 min on 4 vCPUs (Intel Xeon).", "r²SCAN+U single point with band energies, 2 runs (12 atoms, 338 k-points, spin-polarised): 28 s (bands at 32 k-points) and 35 s (bands at 51 k-points) on 16 vCPUs (Intel Xeon).", "r²SCAN+U single point with band energies (12 atoms, 49 k-points, bands at 18 k-points, spin-polarised): 32 s on 4 vCPUs (Intel Xeon).", "r²SCAN+U+SOC single point with band energies (12 atoms, 49 k-points, bands at 18 k-points): 43 s on 16 vCPUs (Intel Xeon).", "Together these used 3.7 vCPU-hours."]}}